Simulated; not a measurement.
{"formula": "Ti2CuSb3", "space_group": "P-4m2", "property": "phonon-limited electrical resistivity", "method": {"name": "An attempt at harmonic phonons and their coupling to the electrons by linear response in r²SCAN, without spin–orbit coupling, and then at the Boltzmann equation, whose result our own script scales to the converged plasma energy", "program": "dft", "known_error": "In our tests it gave 0.35 to 1.6 times the measured resistivities of 37 compounds, and typically 0.85 times."}, "notes": ["The DFT code relaxed the crystal again in r²SCAN, where its volume is the same. Linear response gave its harmonic phonons and their coupling to the electrons, on a mesh that stands for a supercell 11 Å wide. The electrons' smearing of 0.4 eV, with which the phonons were calculated, can hide a weak charge-density wave. For the sums over the Fermi surface, the phonons and their coupling were interpolated onto a much denser mesh.", "By Drude's formula, the resistivity is scaled from the plasma energy on the Fermi surface's mesh to the converged one. The mean free path isn't scaled, and its change with the mesh isn't given. With an eighth of the points on the mesh for the Fermi surface, the resistivity comes out within 1%, and the wire's differs by under 1%. The full mesh's density of states is within 3% of the converged one. The phonons' own mesh wasn't refined. At q = (0.5, 0, 0), q = (0.5, 0, 0.5), q = (0.5, 0.5, 0) and q = (0.5, 0.5, 0.5) in the reciprocal axes of the cell that is given, where a distortion would double the primitive cell, the phonons are merely interpolated, so an instability there could be missed.", "Spin fluctuations are left out, and if they are strong here they would add to the resistivity."], "caution": "Some of these results are doubtful; see the notes after them.", "values": {"resistivity_300K_microohm_cm": null}, "structure": {"cell": {"a": 3.782, "c": 8.285}, "sites": [["Ti", "2g", 0, 0.5, 0.2631], ["Cu", "1a", 0, 0, 0], ["Sb", "1b", 0.5, 0.5, 0], ["Sb", "2g", 0, 0.5, 0.6249]], "relaxed_in": "r²SCAN", "starting_structure": "a calculated one from the Materials Project"}, "ground_state": {"method": "r²SCAN", "program": "dft", "energy_above_hull_meV_per_atom": 71, "magnetic_order": "ferromagnetic", "kind_of_order_is_decided_in_this_method": false}, "notes_on_the_results": {"notes": ["No value is given. The ground state has moments, which a run in PBEsol didn't keep, and this calculation is of the crystal without them.", "The run's numbers follow all the same. They may be far off.", "By the Boltzmann equation, phonons give a perfect crystal 53.0 μΩ cm at 300 K, as the inverse of its mean conductivity. It is 39.5 in the plane of a and b, and 168 along c.", "Carriers, in r²SCAN: a plasma energy of 3.46 eV, 0.79 states per eV per atom at the Fermi level, and a root mean square speed of 0.34 × 10⁶ m/s. The plasma energy is a root mean square over directions. It is 4.02 in the plane of a and b, and 1.93 along c. The density of states is averaged over much less than 0.1 eV, and a mean over that range differs from it.", "Scattering: λ = 0.53, and λ_tr = 0.59 with each collision counted by how much it turns the current. Half of λ_tr comes from phonons under 12.6 meV. The lifetime, by Drude's formula, is 7.69 fs.", "In μΩ cm, the resistivity is 1207 λ_tr over the square of the plasma energy in eV, times 0.96 for how fully 300 K excites the phonons, and times 0.93 for the rest: the current favours the states that scatter least, and the bands change within kT of the Fermi level. With only the temperature and the phonons' excitation changed, as in Ziman's formula, it rises by 0.358% per K at 300 K, and falls to 9.07 μΩ cm at 77 K, where that formula errs high. Half of the resistivity at 77 K comes from phonons under 10.8 meV.", "The mean free path, weighted by the current, is 3.58 nm. A square wire 8 nm wide along a, the best of three directions at right angles, would have 57.0 μΩ cm, if its walls scatter every electron diffusely. Wires in other directions may differ: in our two tests on cubic metals, they gave up to 7% more in NiAl, and about twice as much in ReO₃.", "The remaining notes are on the crystal's structure and ground state.", "The magnetic order is undecided, since the lowest states are too close to rank with confidence. DFT often gives a metal weak moments that the real one lacks, so this one's may not be real."]}, "run_times": {"this_property": ["r²SCAN single point, 2 runs (6 atoms): 6 s (72 k-points) and 16 s (726 k-points) on 4 vCPUs (AMD EPYC).", "r²SCAN relaxation (6 atoms, 294 k-points, 4 steps): 14 s on 4 vCPUs (AMD EPYC).", "r²SCAN relaxation (6 atoms, 726 k-points, 4 steps): 9 s on 16 vCPUs (AMD EPYC).", "r²SCAN DFPT electron–phonon coupling with its ground state, Boltzmann resistivity and Eliashberg equations (6 atoms, 486 k-points, 18-point q-mesh, 9,216-point fine k- and q-mesh): 17 min on 60 vCPUs (Intel Xeon).", "Together these used 17 vCPU-hours."]}}